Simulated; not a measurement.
{"material": "amorphous SiO₂/largely crystalline HfO₂ with an oxide layer of V, at 3.6×10¹⁴ cations/cm²", "family": "thinner and thicker dipole layers between amorphous silica and largely crystalline hafnia", "design": {"dopant": "V", "codopant": null, "share": 50, "cations": 4}, "added_cations_1e14_per_cm2": {"V": 3.63}, "method": "Learned potentials made this structure. NEP89 quenched the two films, and PET-MAD relaxed them, and then, with every mass set to 25 u, melted the middle of the stack at 5000 K, held it at 3200 K for 4.5 ps, cooled it to 1400 K in 9 ps and then to 100 K, and relaxed it. r²SCAN at 500 eV (PAW, Γ point, dipole correction) then relaxed it for up to 12 steps, towards 0.12 eV/Å. Atoms tagged 0 stayed where the potentials put them, and those tagged 2 moved as one body. The undoped stacks' and crystalline oxides' values were calculated beforehand in the DFT code, with the same PAW files. A threshold shift is the vacuum step of a blank, which is the same stack with a layer of HfO₂, less this stack's. The blank's layer has as many cations as this one. What HSE06 adds to the blank is taken from a blank with eight. No cell was tested for whether bonds still join the silica to the hafnia.", "check_against_measurements": "At this dose the method failed its check. With La, Al and Y, mean shifts from the blank were 0.165 V off, where predicting no shift gives 0.166, though the three came out in the measured order. From the stack with no layer, which wasn't the check's zero, they were 0.05 V off. The measured values were interpolated or scaled from other doses, and the other elements and quantities are unchecked at this one. No measured shift was compared for V.", "limits": "There is no silicon channel, gate metal or fixed charge, and the layer was put at the interface by hand. The potentials have no explicit long-range electrostatics. PET-MAD's energies favour large dipoles more than r²SCAN's do, so it probably exaggerates differences between layers. The slab's free faces can set its gap. The melt's height is fixed by an assumed volume for each oxide, which the added thickness mostly repeats.", "note": "This is one small glass. Its step scatters from glass to glass by 0.6 to 1.2 V, depending on the layer, so only the mean of many is a prediction. A state's shares are as the DFT code divides it among the atoms, and another division would give other shares.", "zero_of_the_shifts": "The blank only adds HfO₂ to HfO₂, which should shift nothing, yet its vacuum step lies 0.21 ± 0.05 V from that of the stack with no layer, for an unknown cause. So the zero of these shifts is unsure by about that much, and those from the blank were mostly more negative than the measured ones. This layer's mean shift is negative from the blank and positive from the stack with no layer, so the calculation doesn't show which way it moves a threshold.", "threshold_shift_of_all_cells_V": {"mean": -0.183, "standard_error": 0.064, "cells": 127, "mean_from_the_stack_with_no_layer": 0.032}, "r2SCAN": {"vacuum_step_hafnia_less_silica_eV": -0.947, "slab_gap_eV": 2.099, "highest_filled_state_shares": {"Si": 0.0, "O": 0.94, "Hf": 0.06, "V": 0.0}, "lowest_empty_state_shares": {"Si": 0.0, "O": 0.26, "Hf": 0.02, "V": 0.72}, "threshold_shift_V": 0.259, "largest_force_left_eV_per_angstrom": 0.119, "dopants": {"V": {"effective_coordination_number": 3.84, "oxygen_bond_angstrom": 1.725, "share_of_its_oxygens_on_Si": 0.25, "share_of_its_oxygens_on_Hf": 0.62}}, "Si_O_Si_bridges": 44, "oxygens_on_one_Si": 8, "O_O_bonds": 0}, "structure_from_the_learned_potentials": {"cell_angstrom": [10.5, 10.5, 28.0], "elements": "Si O O O O O O O O O Si O Si O O Si Si Si O O O O Si O O O O O Si O O Si O O O Si Si O O O O O O O O Si O Si O O Si Si Si O Si Si Si Si O O Si O O Si O O O Si O O Si O O O Hf Hf Hf O O Hf Hf O O O O Hf O O O Hf O O Hf O O O Hf O O Hf Hf Hf O Hf O O O O Hf O Hf O O O Hf Hf O O O O Hf O Hf O Hf O O O O Hf O O O O O O O Hf O O O O Hf Hf V O V O O V V O O O O O O O", "tags": "10111111100010110000100100100100111111000100100010111111100011001100011121121111111122221112121212122121122122222111212221212212122211211121122211111111111111", "positions_angstrom": [[6.664, 4.293, 11.551], [1.604, 3.578, 8.484], [9.006, 1.779, 9.226], [10.161, 3.752, 10.357], [7.531, 5.606, 11.904], [8.094, 9.972, 9.968], [7.018, 0.16, 12.528], [5.717, 4.685, 10.265], [5.555, 9.678, 10.514], [5.848, 6.997, 8.847], [1.526, 3.075, 6.951], [8.261, 9.441, 5.22], [9.14, 2.536, 10.627], [1.726, 1.472, 6.886], [9.738, 6.955, 11.935], [0.413, 0.231, 11.632], [8.939, 3.014, 5.866], [4.393, 4.19, 6.893], [9.164, 0.213, 7.343], [5.529, 4.785, 5.834], [3.947, 1.229, 10.146], [5.599, 0.946, 6.048], [9.341, 0.075, 5.725], [10.394, 9.891, 12.921], [7.541, 5.536, 7.404], [2.897, 3.779, 6.287], [4.029, 1.989, 12.66], [0.413, 10.182, 5.463], [8.28, 0.438, 8.663], [9.047, 6.966, 15.455], [4.138, 5.215, 8.126], [7.196, 8.347, 5.852], [1.551, 5.341, 10.48], [7.41, 8.201, 11.691], [0.426, 9.924, 10.202], [10.38, 10.446, 14.465], [1.532, 9.148, 9.287], [5.756, 3.91, 12.832], [1.435, 9.415, 7.703], [3.192, 10.084, 5.815], [8.231, 4.339, 5.162], [9.911, 1.506, 11.614], [5.116, 2.912, 7.589], [6.744, 0.899, 8.378], [8.355, 6.779, 9.64], [7.1, 5.345, 5.844], [7.702, 2.66, 6.89], [7.386, 6.855, 8.348], [2.992, 9.372, 9.939], [7.171, 6.848, 5.164], [1.237, 3.856, 10.03], [4.907, 5.811, 9.414], [3.056, 1.703, 11.423], [7.715, 3.094, 11.183], [4.329, 10.232, 9.645], [8.251, 6.9, 11.27], [7.023, 9.703, 11.213], [1.708, 10.411, 6.447], [7.702, 8.119, 7.381], [9.097, 1.572, 5.074], [4.771, 2.953, 13.732], [2.034, 7.426, 11.923], [4.488, 10.1, 8.044], [6.295, 1.896, 7.187], [1.376, 7.548, 9.37], [1.954, 0.625, 11.895], [5.653, 8.899, 5.87], [4.717, 10.113, 6.435], [10.487, 3.394, 6.377], [2.202, 2.984, 10.971], [2.258, 6.748, 10.451], [3.837, 6.588, 10.314], [4.718, 5.977, 22.926], [1.277, 0.874, 17.351], [7.594, 4.686, 18.607], [6.157, 9.48, 21.399], [7.105, 0.466, 14.539], [9.295, 1.15, 17.806], [1.074, 6.102, 16.02], [7.58, 0.435, 18.677], [2.024, 7.746, 18.669], [10.145, 9.376, 15.708], [3.759, 0.756, 16.998], [6.15, 6.133, 19.371], [2.276, 5.979, 22.874], [0.906, 2.479, 21.394], [9.969, 9.479, 22.925], [5.042, 0.73, 21.108], [1.306, 5.914, 19.314], [5.418, 2.304, 17.28], [8.971, 5.903, 19.52], [10.291, 7.729, 21.111], [5.128, 7.739, 18.598], [5.043, 7.728, 21.112], [3.591, 6.342, 18.362], [10.292, 4.23, 21.11], [10.375, 9.934, 17.748], [2.276, 2.479, 22.867], [1.414, 0.432, 14.781], [8.823, 4.227, 22.503], [6.16, 2.479, 21.404], [0.144, 2.724, 17.396], [9.969, 5.978, 22.925], [8.49, 7.659, 19.035], [3.858, 2.647, 18.73], [5.042, 4.228, 21.111], [2.318, 0.726, 20.912], [9.029, 0.86, 14.609], [0.908, 5.98, 21.399], [2.276, 9.482, 22.872], [3.57, 4.226, 22.5], [7.527, 2.482, 22.881], [7.57, 4.224, 20.919], [9.125, 9.607, 19.355], [2.747, 4.492, 18.881], [1.766, 4.324, 15.156], [7.57, 0.734, 20.919], [1.267, 2.534, 19.254], [7.569, 7.728, 20.918], [4.717, 9.478, 22.923], [3.57, 0.727, 22.497], [6.533, 2.177, 19.08], [6.157, 5.978, 21.401], [0.79, 7.78, 14.208], [3.571, 7.727, 22.501], [7.527, 9.482, 22.872], [6.402, 9.274, 19.257], [2.32, 4.23, 20.913], [1.231, 9.611, 19.272], [8.822, 7.728, 22.502], [9.971, 2.477, 22.923], [10.291, 0.728, 21.107], [9.126, 3.834, 17.774], [6.125, 4.086, 17.262], [4.718, 2.476, 22.926], [3.653, 9.016, 18.89], [1.957, 3.974, 17.17], [2.654, 0.94, 18.81], [7.527, 5.98, 22.874], [8.048, 9.093, 17.267], [2.018, 8.828, 16.756], [2.32, 7.728, 20.917], [0.907, 9.479, 21.398], [8.823, 0.728, 22.502], [0.036, 7.439, 15.926], [10.391, 7.785, 17.788], [0.714, 6.815, 12.862], [1.051, 5.264, 13.429], [0.382, 3.04, 15.424], [7.291, 7.985, 16.245], [2.712, 10.232, 15.871], [6.724, 0.821, 16.8], [5.629, 8.019, 16.676], [3.611, 3.734, 14.574], [3.809, 9.717, 14.86], [5.691, 2.058, 14.761], [7.187, 8.965, 14.809], [7.64, 6.59, 17.428]]}, "structure_after_r2SCAN": {"cell_angstrom": [10.5, 10.5, 28.0], "elements": "Si O O O O O O O O O Si O Si O O Si Si Si O O O O Si O O O O O Si O O Si O O O Si Si O O O O O O O O Si O Si O O Si Si Si O Si Si Si Si O O Si O O Si O O O Si O O Si O O O Hf Hf Hf O O Hf Hf O O O O Hf O O O Hf O O Hf O O O Hf O O Hf Hf Hf O Hf O O O O Hf O Hf O O O Hf Hf O O O O Hf O Hf O Hf O O O O Hf O O O O O O O Hf O O O O Hf Hf V O V O O V V O O O O O O O", "tags": "10111111100010110000100100100100111111000100100010111111100011001100011121121111111122221112121212122121122122222111212221212212122211211121122211111111111111", "positions_angstrom": [[6.672, 4.216, 11.509], [1.604, 3.578, 8.484], [9.018, 1.772, 9.211], [10.204, 3.681, 10.417], [7.485, 5.554, 11.896], [8.101, 9.936, 9.931], [7.012, 0.113, 12.451], [5.776, 4.612, 10.189], [5.568, 9.569, 10.472], [5.848, 6.997, 8.847], [1.526, 3.075, 6.951], [8.261, 9.441, 5.22], [9.168, 2.471, 10.639], [1.726, 1.472, 6.886], [9.743, 6.819, 11.885], [0.387, 0.089, 11.559], [8.939, 3.014, 5.866], [4.393, 4.19, 6.893], [9.164, 0.213, 7.343], [5.529, 4.785, 5.834], [3.956, 1.141, 10.144], [5.599, 0.946, 6.048], [9.341, 0.075, 5.725], [10.345, 9.692, 12.795], [7.541, 5.536, 7.404], [2.897, 3.779, 6.287], [3.997, 1.827, 12.658], [0.413, 10.182, 5.463], [8.28, 0.438, 8.663], [9.098, 6.743, 15.205], [4.138, 5.215, 8.126], [7.196, 8.347, 5.852], [1.585, 5.287, 10.489], [7.438, 8.144, 11.657], [0.414, 9.767, 10.145], [10.372, 10.236, 14.34], [1.557, 9.042, 9.246], [5.733, 3.775, 12.744], [1.435, 9.415, 7.703], [3.192, 10.084, 5.815], [8.231, 4.339, 5.162], [9.898, 1.374, 11.576], [5.116, 2.912, 7.589], [6.744, 0.899, 8.378], [8.358, 6.72, 9.627], [7.1, 5.345, 5.844], [7.702, 2.66, 6.89], [7.386, 6.855, 8.348], [3.008, 9.274, 9.914], [7.171, 6.848, 5.164], [1.264, 3.802, 10.045], [4.949, 5.77, 9.404], [3.038, 1.592, 11.402], [7.749, 3.038, 11.182], [4.336, 10.15, 9.64], [8.248, 6.823, 11.258], [7.032, 9.633, 11.165], [1.708, 10.411, 6.447], [7.702, 8.119, 7.381], [9.097, 1.572, 5.074], [4.784, 2.815, 13.668], [2.019, 7.428, 11.81], [4.488, 10.1, 8.044], [6.295, 1.896, 7.187], [1.482, 7.431, 9.238], [1.917, 0.519, 11.82], [5.653, 8.899, 5.87], [4.717, 10.113, 6.435], [10.487, 3.394, 6.377], [2.238, 2.91, 10.955], [2.316, 6.68, 10.393], [3.896, 6.488, 10.366], [4.742, 5.756, 22.693], [1.254, 0.63, 17.139], [7.572, 4.369, 18.38], [6.181, 9.259, 21.166], [7.126, 0.283, 14.464], [9.286, 0.924, 17.636], [1.112, 5.896, 15.865], [7.587, 0.228, 18.49], [2.026, 7.519, 18.439], [10.127, 9.151, 15.55], [3.745, 0.507, 16.752], [6.257, 5.984, 19.12], [2.301, 5.758, 22.642], [0.931, 2.258, 21.161], [9.993, 9.258, 22.693], [5.066, 0.509, 20.875], [1.319, 5.686, 19.08], [5.41, 2.111, 17.039], [8.964, 5.63, 19.214], [10.315, 7.508, 20.878], [5.112, 7.549, 18.389], [5.067, 7.507, 20.88], [3.618, 6.118, 18.175], [10.317, 4.009, 20.877], [10.342, 9.701, 17.58], [2.301, 2.259, 22.634], [1.416, 0.196, 14.603], [8.847, 4.007, 22.27], [6.184, 2.258, 21.171], [0.142, 2.491, 17.158], [9.993, 5.758, 22.693], [8.426, 7.375, 18.773], [3.865, 2.412, 18.48], [5.066, 4.007, 20.879], [2.342, 0.506, 20.679], [9.047, 0.678, 14.531], [0.932, 5.759, 21.167], [2.301, 9.262, 22.64], [3.594, 4.006, 22.267], [7.552, 2.261, 22.649], [7.594, 4.004, 20.686], [9.085, 9.34, 19.158], [2.758, 4.271, 18.663], [1.77, 4.14, 14.986], [7.594, 0.514, 20.686], [1.275, 2.309, 19.028], [7.593, 7.508, 20.685], [4.742, 9.257, 22.69], [3.595, 0.506, 22.264], [6.604, 2.057, 18.847], [6.181, 5.757, 21.169], [0.88, 7.627, 14.094], [3.596, 7.506, 22.268], [7.551, 9.262, 22.64], [6.378, 9.08, 19.039], [2.344, 4.01, 20.68], [1.226, 9.379, 19.058], [8.846, 7.508, 22.269], [9.995, 2.257, 22.69], [10.315, 0.507, 20.875], [9.09, 3.581, 17.477], [6.078, 3.896, 17.022], [4.742, 2.256, 22.693], [3.638, 8.815, 18.673], [1.922, 3.752, 16.982], [2.645, 0.701, 18.569], [7.552, 5.759, 22.642], [8.032, 8.868, 17.061], [2.039, 8.575, 16.54], [2.344, 7.508, 20.684], [0.931, 9.258, 21.165], [8.847, 0.508, 22.269], [0.048, 7.219, 15.752], [10.376, 7.553, 17.592], [0.762, 6.689, 12.742], [1.16, 5.135, 13.262], [0.404, 2.831, 15.194], [7.256, 7.775, 16.03], [2.73, 9.97, 15.638], [6.714, 0.591, 16.622], [5.603, 7.88, 16.475], [3.661, 3.609, 14.528], [3.808, 9.448, 14.607], [5.696, 1.911, 14.694], [7.208, 8.779, 14.595], [7.615, 6.345, 17.09]]}, "run_times": ["melt and quench of 2 cells with the learned potential PET-MAD, 64 runs (158 atoms): 4,164 to 5,514 s each on 4 vCPUs (AMD EPYC).", "r²SCAN relaxation, 128 runs (158 atoms): 107 to 878 s each on 16 vCPUs (AMD EPYC, Intel Xeon).", "HSE06 single point, 4 runs (158 atoms): 490 to 1,251 s each on 16 vCPUs (AMD EPYC, Intel Xeon)."]}